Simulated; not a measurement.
{"series": "Si in place of Ni at the grain boundaries of NiSi (MnP type)", "what_changes": "the boundary", "about": "These values are gathered from the members' own records, and the series may have further members that aren't given here. A pair of members is compared in the methods that have both. The methods disagree on it if two put it in opposite orders, each by more than any stated margin, and it's otherwise too close to tell if one is within that margin. Signs are counted likewise. A percentage is null where the mean size is within the margin. Agreement between methods doesn't show that they're right.", "quantities": [{"quantity": "segregation energy, in eV: the guest's lowest form at the boundary less its lowest in the bulk, so negative where it's bound", "methods_and_checks": ["r²SCAN relaxations, from a learned potential's search, with the other methods as single points on those structures, scaled to their own lattices. They're at 0 K, with one guest in a small periodic cell. A guest is kept to its named sort of site, in the bulk too, though it may prefer another. In our tests on 6 cases in conducting compounds, twice the area moved the lowest segregation energy by 0.03 eV on average (3% of the mean size, and at most 0.05 eV), and the change in the work of separation by 0.02 eV on average (2% of the mean size, and at most 0.03 eV). Harder searches on other potentials found a form over 0.05 eV lower, in the bulk or at the boundary, in 1 of 20 random cases, and on the faces in 1 of 20. The wider cells were of NiAl, RuAl and TiN, the searches were in those, ZrN and TaN, and neither had a silicide or an antisite. Too few measurements could be compared to pass or fail our segregation energies in conducting compounds. Against the only one, a loosely measured free energy in NiAl, r²SCAN bound the guest too strongly, by 438% of the measured size."], "members": [{"member": "(011) twin boundary", "r²SCAN": -0.37, "PBEsol": -0.39, "RPBE": -0.31}, {"member": "(101) twin boundary", "r²SCAN": -1.86, "PBEsol": -1.85, "RPBE": -1.59}, {"member": "(110) twin boundary", "r²SCAN": -0.44, "PBEsol": -0.45, "RPBE": -0.41}, {"member": "(111) twin boundary", "r²SCAN": -1.32, "PBEsol": -1.43, "RPBE": -1.17}], "agreement": {"margin": 0.05, "all methods": {"on_each_member's_sign": {"agree": 4, "disagree": 0}, "on_each_pair's_order": {"agree": 6, "disagree": 0}}, "PBEsol against r²SCAN": {"on_each_member's_sign": {"agree": 4, "disagree": 0}, "on_each_pair's_order": {"agree": 6, "disagree": 0}, "mean_difference": -0.0325, "mean_absolute_difference_as_percent_of_the_mean_size": 3.8, "mean_absolute_difference_in_changes_between_members_as_percent_of_their_mean_size": 6.9}, "RPBE against r²SCAN": {"on_each_member's_sign": {"agree": 4, "disagree": 0}, "on_each_pair's_order": {"agree": 6, "disagree": 0}, "mean_difference": 0.128, "mean_absolute_difference_as_percent_of_the_mean_size": 12.8, "mean_absolute_difference_in_changes_between_members_as_percent_of_their_mean_size": 15.1}}}, {"quantity": "change in the ideal work of separation, in eV for each guest, when the boundary is parted into two free faces, with the guest in its lowest form on or just under either face", "methods_and_checks": ["r²SCAN relaxations, from a learned potential's search, with the other methods as single points on those structures, scaled to their own lattices. They're at 0 K, with one guest in a small periodic cell. A guest is kept to its named sort of site, in the bulk too, though it may prefer another. In our tests on 6 cases in conducting compounds, twice the area moved the lowest segregation energy by 0.03 eV on average (3% of the mean size, and at most 0.05 eV), and the change in the work of separation by 0.02 eV on average (2% of the mean size, and at most 0.03 eV). Harder searches on other potentials found a form over 0.05 eV lower, in the bulk or at the boundary, in 1 of 20 random cases, and on the faces in 1 of 20. The wider cells were of NiAl, RuAl and TiN, the searches were in those, ZrN and TaN, and neither had a silicide or an antisite. Too few measurements could be compared to pass or fail our changes to cohesion in conducting compounds. r²SCAN had the right sign for 0 of 2 guests that mechanical tests find to strengthen NiAl's boundaries, or for 2 of 2 with the guest left where the cut finds it. No other compound was checked."], "members": [{"member": "(011) twin boundary", "r²SCAN": -1.32, "PBEsol": -1.35, "RPBE": -1.15}, {"member": "(101) twin boundary", "note": "So its faces are metastable, and the value of a guest that disturbs them is unsure by up to about 1.3 eV.", "r²SCAN": -0.94, "PBEsol": -0.8, "RPBE": -0.81}, {"member": "(110) twin boundary", "note": "So its faces are metastable, and the value of a guest that disturbs them is unsure by up to about 0.3 eV.", "r²SCAN": -2.28, "PBEsol": -2.31, "RPBE": -1.91}, {"member": "(111) twin boundary", "r²SCAN": -1.86, "PBEsol": -1.63, "RPBE": -1.56}], "agreement": {"margin": 0.05, "all methods": {"on_each_member's_sign": {"agree": 4, "disagree": 0}, "on_each_pair's_order": {"agree": 6, "disagree": 0}}, "PBEsol against r²SCAN": {"on_each_member's_sign": {"agree": 4, "disagree": 0}, "on_each_pair's_order": {"agree": 6, "disagree": 0}, "mean_difference": 0.0775, "mean_absolute_difference_as_percent_of_the_mean_size": 6.7, "mean_absolute_difference_in_changes_between_members_as_percent_of_their_mean_size": 20.8}, "RPBE against r²SCAN": {"on_each_member's_sign": {"agree": 4, "disagree": 0}, "on_each_pair's_order": {"agree": 6, "disagree": 0}, "mean_difference": 0.242, "mean_absolute_difference_as_percent_of_the_mean_size": 15.2, "mean_absolute_difference_in_changes_between_members_as_percent_of_their_mean_size": 18.6}}}]}